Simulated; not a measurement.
{"formula": "Ca2AgGa6Sn", "space_group": "P-4m2", "property": "electric field gradients and quadrupole couplings", "method": {"name": "r²SCAN", "program": "dft", "known_error": "In our tests on 74 crystals, 83 quadrupole couplings of various elements lay typically 10% from the measured ones, and within 25% four times in five, though small ones can be far off."}, "notes": ["The gradients are for atoms at rest. Vzz is the tensor's principal value of largest size. A coupling is the size of eQVzz/h, for the isotope's tabulated quadrupole moment Q (Stone, IAEA, INDC(NDS)-0833, 2021). A site's number counts its element's sites in the structure's order.", "Spin–orbit coupling is left out, which can move the gradients at and beside Sn. In our tests it moved some heavy elements' by next to nothing, and Bi's in Bi₂Se₃ by over half.", "The remaining notes are on the crystal's structure and ground state.", "r²SCAN puts grey tin, the reference for Sn, about 0.1 eV per atom too far below white tin, the metal (against the real difference in Mehl et al., arXiv:2010.07168). So a metal's formation energy can be about 0.1 eV too high for each Sn atom, as our fit to measured intermetallics also finds, with a wide scatter. That changes its energy above the hull only where elemental Sn is a competing phase."], "caution": "Some of these results are doubtful; see the notes after them.", "values": {"sites": {"Ca": {"Vzz_1e21_V_per_m2": -0.81, "asymmetry": 0.83, "isotope": "43Ca", "quadrupole_coupling_size_MHz": 0.799, "highest_NQR_line_MHz": 0.158}, "Ag": {"Vzz_1e21_V_per_m2": -5.7, "asymmetry": 0.0}, "Ga1": {"Vzz_1e21_V_per_m2": -5.11, "asymmetry": 0.0, "Vzz_axis": "along c", "isotope": "69Ga", "quadrupole_coupling_size_MHz": 21.1, "highest_NQR_line_MHz": 10.6}, "Ga2": {"Vzz_1e21_V_per_m2": -6.18, "asymmetry": 0.0, "Vzz_axis": "along c", "isotope": "69Ga", "quadrupole_coupling_size_MHz": 25.6, "highest_NQR_line_MHz": 12.8}, "Ga3": {"Vzz_1e21_V_per_m2": -1.68, "asymmetry": 0.35, "Vzz_axis": "along c (towards a neighbouring Ga)", "isotope": "69Ga", "quadrupole_coupling_size_MHz": 6.94, "highest_NQR_line_MHz": 3.54}, "Ga4": {"Vzz_1e21_V_per_m2": 3.37, "asymmetry": 0.62, "Vzz_axis": "at right angles to c", "isotope": "69Ga", "quadrupole_coupling_size_MHz": 13.9, "highest_NQR_line_MHz": 7.4}, "Sn": {"Vzz_1e21_V_per_m2": -7.63, "asymmetry": 0.0}}}, "structure": {"cell": {"a": 4.355, "c": 10.964}, "sites": [["Ca", "2g", 0, 0.5, 0.2618], ["Ag", "1a", 0, 0, 0], ["Ga", "1c", 0.5, 0.5, 0.5], ["Ga", "1d", 0, 0, 0.5], ["Ga", "2g", 0, 0.5, 0.6291], ["Ga", "2g", 0, 0.5, 0.8513], ["Sn", "1b", 0.5, 0.5, 0]], "relaxed_in": "r²SCAN", "starting_structure": "a calculated one, made by putting other elements into a structure from the Materials Project or the Crystallography Open Database and relaxing it with the learned potential PET-OMat"}, "ground_state": {"method": "r²SCAN", "program": "dft", "energy_above_hull_meV_per_atom": 28, "magnetic_order": "none"}, "notes_on_the_results": {"notes": ["By Löwdin's projections, Ga1's p orbital along the axis of Vzz holds 0.80 electrons, and the two across it 0.63 each on average; Ga2's p orbital along the axis of Vzz holds 0.81 electrons, and the two across it 0.62 each on average; Ga4's p orbital along the axis of Vzz holds 0.75 electrons, and the two across it 0.89 each on average. These counts move charge from anions to cations, so they compare only between sites with like neighbours, and to about 0.03 electron. In our tests an imbalance of under 0.2 electron followed the gradient poorly.", "At Ca, Ag and Sn, a coarser mesh of k-points may change the gradient by up to a quarter, or by 0.04 × 10²¹ V/m² where it is small.", "Where the asymmetry is near 1, Vzz's sign and axis say little."]}, "run_times": {"this_property": ["r²SCAN single point with electric field gradients, 2 runs (10 atoms): 15 s (968 k-points) and 31 s (1,960 k-points) on 16 vCPUs (AMD EPYC).", "r²SCAN single point (10 atoms, 432 k-points): 39 s on 4 vCPUs (AMD EPYC).", "Together these used 15 vCPU-minutes."]}}